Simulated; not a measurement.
{"formula": "LaScMoO6", "space_group": "P312", "property": "Seebeck coefficient against doping and temperature", "of": {"carriers": "holes"}, "method": {"name": "Boltzmann equation at a constant relaxation time, on HSE06's bands with spin–orbit coupling, as our own script fitted them to its levels and r²SCAN's", "program": "The DFT code and BoltzTraP2 26.3.1", "known_error": "In our only tests with gaps over 1 eV in r²SCAN, on three oxides and TiCoSb, whose gaps reach 2.2 eV, it fell short of all 14 measured coefficients, typically by a third."}, "notes": ["BoltzTraP2 interpolated the bands from 78 k-points that symmetry leaves distinct, and misses further points near the edges by about 2 meV.", "Each mass is that of one parabolic band with as many holes and the same conductivity or Seebeck coefficient.", "The values without an axis are for grains of all orientations side by side.", "While one sign of carrier conducts, the coefficient depends on how the relaxation time changes with energy, and not on its length. The second set of values has scattering in proportion to the density of states, which in doped crystals missed measurements by more, nearly always falling short, and sometimes had the wrong sign.", "Doping only moves the Fermi level in the static crystal's bands, which is crude at 10²¹ per cm³. Phonon drag and polarons are left out, and whether the crystal can be so doped or so heated isn't calculated.", "The remaining notes are on the crystal's structure and ground state.", "The gap in r²SCAN is typically 20 to 30% too narrow, by our tests."], "caution": "Some of these results are doubtful; see the notes after them.", "structure": {"cell": {"a": 5.301, "c": 5.112}, "sites": [["La", "1a", 0, 0, 0], ["Sc", "1d", "1/3", "2/3", 0.5], ["Mo", "1f", "2/3", "1/3", 0.5], ["O", "6l", 0.3808, 0.0236, 0.7123]], "relaxed_in": "r²SCAN", "starting_structure": "a calculated one from the Alexandria database"}, "values": {"net_doping_per_cm3": [1e+18, 1e+19, 1e+20, 1e+21], "seebeck_coefficient_microvolt_per_K": {"300 K": [714, 515, 318, 132], "600 K": [791, 593, 395, 201], "900 K": [843, 645, 446, 252]}, "seebeck_coefficient_with_scattering_by_density_of_states_microvolt_per_K": {"300 K": [656, 458, 263, 88], "600 K": [741, 543, 345, 153], "900 K": [793, 595, 397, 202]}, "seebeck_coefficient_by_axis_microvolt_per_K": {"a": {"300 K": [711, 512, 315, 127], "600 K": [788, 589, 391, 198], "900 K": [845, 646, 448, 255]}, "c": {"300 K": [717, 519, 322, 138], "600 K": [795, 597, 399, 205], "900 K": [841, 642, 444, 248]}}, "conductivity_over_relaxation_time_1e18_per_ohm_m_s": {"300 K": [0.011, 0.11, 1.1, 9.3], "600 K": [0.0072, 0.072, 0.71, 6.4], "900 K": [0.0053, 0.053, 0.52, 4.9]}, "conductivity_over_relaxation_time_by_axis_1e18_per_ohm_m_s": {"a": {"300 K": [0.0089, 0.088, 0.87, 7.4], "600 K": [0.0057, 0.057, 0.56, 5.0], "900 K": [0.0041, 0.041, 0.41, 3.8]}, "c": {"300 K": [0.015, 0.15, 1.5, 13], "600 K": [0.01, 0.1, 1.0, 9.3], "900 K": [0.0075, 0.075, 0.75, 7.0]}}, "fermi_level_below_the_valence_band_top_eV": {"300 K": [-0.15, -0.09, -0.03, 0.04], "600 K": [-0.37, -0.25, -0.13, 0.0], "900 K": [-0.61, -0.43, -0.25, -0.07]}, "conductivity_mass_in_electron_masses": {"300 K": [2.6, 2.6, 2.6, 3.0], "600 K": [3.9, 3.9, 3.9, 4.4], "900 K": [5.4, 5.4, 5.4, 5.8]}, "seebeck_mass_in_electron_masses": {"300 K": [5.5, 5.5, 5.5, 5.1], "600 K": [5.0, 5.0, 5.0, 4.9], "900 K": [5.0, 5.0, 5.0, 5.0]}, "highest_power_factor_over_relaxation_time_1e10_W_per_m_K2_s": {"300 K": 17, "600 K": 26, "900 K": 31}, "doping_at_that_power_factor_per_cm3": {"300 K": 6e+20, "600 K": 1e+21, "900 K": 1e+21}, "seebeck_coefficient_at_that_power_factor_microvolt_per_K": {"300 K": 173, "600 K": 201, "900 K": 252}, "gap_of_these_bands_eV": 3.95}, "ground_state": {"method": "r²SCAN", "program": "dft", "energy_above_hull_meV_per_atom": 66, "magnetic_order": "none"}, "notes_on_the_results": {"notes": ["The bands are r²SCAN's, corrected by a fit to HSE06's own levels at 44 k-points. Near the edges the fit misses a point that is left out of it by about 3 meV, on average.", "The bands have a gap of 3.95 eV, against a gap of 2.94 eV in r²SCAN with spin–orbit coupling. HSE06 places f bands only roughly, so these results would be unreliable if the narrow f bands of La lay near a band edge, which this calculation doesn't tell.", "Within 0.3 eV of their top, the valence bands have maxima at M (3 valleys), at Γ (one valley), at L (3 valleys, 0.17 eV lower), at a point near k = (0, 0, 0.42) (2 valleys, in one spin–orbit branch, 0.18 eV lower) and further off at other points. Here k is in the reciprocal axes of the conventional cell. Valleys with a barrier of under 15 meV between them count as one. Where the coupling parts the spins, a valley that is named for a point may lie beside it.", "The highest power factor is sought among the dopings of 10¹⁷ to 10²¹ per cm³ that give the coefficient the carriers' own sign, and leave the Fermi level within 0.5 eV of the gap. At 600 and 900 K it is still rising at one of those limits."]}, "run_times": {"this_property": ["r²SCAN+SOC single point with band energies, 2 runs (9 atoms, 81 k-points): 14 s (bands at 52 k-points) and 20 s (bands at 50 k-points) on 16 vCPUs (Intel Xeon).", "r²SCAN+SOC single point with band energies, 2 runs (9 atoms, 81 k-points): 19 s (bands at 12 k-points) and 23 s (bands at 13 k-points) on 4 vCPUs (Intel Xeon).", "Gaussian-process model of a hybrid's correction to the bands, 3 runs: 1 to 2 s each on 4 vCPUs (AMD EPYC), summing to 5 s.", "HSE06+SOC single point with band energies, 2 runs (9 atoms, 4×4×4 k-mesh, light settings): 2.6 min (bands at 13 k-points) and 4.2 min (bands at 18 k-points) on 16 vCPUs (Intel Xeon).", "BoltzTraP2, band interpolation and Boltzmann transport (9 atoms, 20 bands, 78 irreducible k-points): 11 s on 4 vCPUs (AMD EPYC).", "BoltzTraP2, band interpolation and search for valleys (9 atoms, 20 bands, 78 irreducible k-points): 4 s on 4 vCPUs (AMD EPYC).", "Together these used 2.0 vCPU-hours."]}}